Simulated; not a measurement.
{"formula": "K4NaCuAs2", "space_group": "P6_3/mmc", "property": "effective masses", "method": {"name": "r²SCAN+rVV10 without spin–orbit coupling or phonons, as the bare bands' conductivity masses, averaged over each edge's carriers at 300 K", "program": "The DFT code and BoltzTraP2 26.3.1", "known_error": "We have no test on bands as narrow as its holes', whose masses depend strongly on the functional, and whose real carriers often hop as small polarons, while in our tests the electrons' masses of 12 semiconductors were 8% off HSE06's."}, "notes": ["A carrier's mass is the harmonic mean over directions.", "The distance to the next band is the least at one k-point, among the states within 0.1 eV of the edge."], "caution": "The crystal's structure or ground state is in some doubt; see the notes after the results.", "values": {"electron_mass_mₑ": 0.26, "electron_masses_by_direction_mₑ": {"in the ab plane": 0.3, "along c": 0.21}, "electron_density_of_states_mass_mₑ": 0.26, "effective_density_of_conduction_states_at_300_K_per_cm3": 3.4e+18, "conduction_bottom_at": "Γ", "distance_to_the_next_conduction_band_eV": 0.8, "hole_mass_mₑ": 3.2, "hole_masses_by_direction_mₑ": {"in the ab plane": 2.3, "along c": 14}, "hole_density_of_states_mass_mₑ": 10, "effective_density_of_valence_states_at_300_K_per_cm3": 8.4e+20, "valence_top_at": "M", "distance_to_the_next_valence_band_eV": 0.0}, "structure": {"cell": {"a": 5.584, "c": 18.581}, "sites": [["K", "4e", 0, 0, 0.1528], ["K", "4f", "1/3", "2/3", 0.0518], ["Na", "2c", "1/3", "2/3", 0.25], ["Cu", "2d", "1/3", "2/3", 0.75], ["As", "4f", "1/3", "2/3", 0.627]], "relaxed_in": "r²SCAN+rVV10", "starting_structure": "a calculated one, made by putting other elements into a structure from the Materials Project or the Crystallography Open Database and relaxing it with the learned potential PET-OMat"}, "ground_state": {"method": "r²SCAN+rVV10", "program": "dft", "energy_above_hull_meV_per_atom": 63, "magnetic_order": "none"}, "notes_on_the_results": {"notes": ["The remaining notes are on the crystal's structure and ground state.", "At its size, the gap in r²SCAN+rVV10 is typically 20 to 40% too narrow, by our tests, and can be under half the real one."]}, "run_times": {"this_property": ["r²SCAN+rVV10 single point with band energies, 6 runs (16 atoms, 72 k-points): from 11 s (bands at 20 k-points) to 63 s (bands at 320 k-points) on 16 vCPUs (Intel Xeon), summing to 2.9 min.", "r²SCAN+rVV10 single point with band energies (16 atoms, 72 k-points, bands at 1 k-point): 10 s on 4 vCPUs (AMD EPYC).", "BoltzTraP2, band interpolation and Boltzmann transport (16 atoms, 6 bands, 130 irreducible k-points): 13 s on 4 vCPUs (Intel Xeon).", "Together these used 47 vCPU-minutes."]}}